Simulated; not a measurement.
{"material": "amorphous SiO₂/largely crystalline HfO₂ with an oxide layer of 75% Lu and 25% Dy", "family": "dipole layers between amorphous silica and largely crystalline hafnia", "design": {"dopant": "Dy", "codopant": "Lu", "share": 75}, "added_cations_1e14_per_cm2": {"Dy": 1.81, "Lu": 5.44}, "method": "Learned potentials made this structure. NEP89 quenched the two films, and PET-MAD relaxed them, and then, with every mass set to 25 u, melted the middle of the stack at 5000 K, held it at 3200 K for 4.5 ps, cooled it to 1400 K in 9 ps and then to 100 K, and relaxed it. r²SCAN in our DFT code at 500 eV (PAW, Γ point, dipole correction) then relaxed it for up to 12 steps, towards 0.12 eV/Å. Atoms tagged 0 stayed where the potentials put them, and those tagged 2 moved as one body. The undoped stacks' and crystalline oxides' values were calculated beforehand in our DFT code, with the same PAW files. A threshold shift is the vacuum step of a blank, which is the same stack with a layer of HfO₂, less this stack's. The learned potential is poor for open 4f shells, so it melted Y in place of Dy, and only the DFT relaxation tells the two apart. There Dy is trivalent, with its 4f electrons held in the core, so their levels are left out of the gap.", "check_against_measurements": "This method missed its check: for six elements, differences between mean shifts were 0.32 V off, where 0.25 was allowed and predicting no change gives 0.44. That supports a large change's direction, and not its size. The other quantities are unchecked. Measured with Dy alone, in other stacks: about −0.25 V from a 1 nm cap, of which an unknown share reached the interface (Van Elshocht et al., Journal of Vacuum Science and Technology B 27, 209, 2009). No measured shift was compared for Lu.", "limits": "There is no silicon channel, gate metal or fixed charge, and the layer was put at the interface by hand. The potentials have no explicit long-range electrostatics. PET-MAD's energies favour large dipoles more than r²SCAN's do, so it probably exaggerates differences between layers. The slab's free faces can set its gap. The melt's height is fixed by an assumed volume for each oxide, which the added thickness mostly repeats.", "note": "This is one small glass. Its step scatters from glass to glass by 0.6 to 1.2 V, depending on the layer, so only the mean of many is a prediction. A state's shares are as our DFT code divides it among the atoms, and another division would give other shares.", "caution": "Some of these results are doubtful; see the notes after them.", "zero_of_the_shifts": "The blank only adds HfO₂ to HfO₂, which should shift nothing, yet its vacuum step lies 0.26 ± 0.05 V from that of the stack with no layer, for an unknown cause. So the zero of these shifts is unsure by about that much, and those from the blank were mostly more negative than the measured ones.", "threshold_shift_of_all_cells_V": {"mean": -0.384, "standard_error": 0.072, "cells": 127, "mean_from_the_stack_with_no_layer": -0.117}, "r2SCAN": {"vacuum_step_hafnia_less_silica_eV": -1.213, "slab_gap_eV": 4.431, "highest_filled_state_shares": {"O": 0.95, "Si": 0.04, "Hf": 0.0, "Lu": 0.0, "Dy": 0.01}, "lowest_empty_state_shares": {"O": 0.41, "Si": 0.0, "Hf": 0.59, "Lu": 0.0, "Dy": 0.0}, "threshold_shift_V": -0.414, "largest_force_left_eV_per_angstrom": 0.12, "dopants": {"Dy": {"effective_coordination_number": 4.13, "oxygen_bond_angstrom": 2.193, "share_of_its_oxygens_on_Si": 0.89, "share_of_its_oxygens_on_Hf": 0.11}, "Lu": {"effective_coordination_number": 5.6, "oxygen_bond_angstrom": 2.231, "share_of_its_oxygens_on_Si": 0.53, "share_of_its_oxygens_on_Hf": 0.67}}, "Si_O_Si_bridges": 40, "oxygens_on_one_Si": 17, "O_O_bonds": 0}, "structure_from_the_learned_potentials": {"cell_angstrom": [10.5, 10.5, 29.0], "elements": "O O O Si O Si Si Si O O O O O O Si O Si Si O O O O O O Si O Si O O Si Si Si O Si O O O Si Si O O O O O O O O Si O O O Si O Si O O O O O O Si O Si O Si O Si O Si O Si O O O O O O O Hf O O O O O O Hf Hf Hf O Hf O Hf O O Hf O O O O O O O O O O Hf O O Hf O O O O Hf O Hf Hf O O O O Hf O Hf O O Hf O O O Hf Hf O O Hf Hf Hf Hf O Hf Hf O O Hf Lu Dy O O Dy O O O O O O O O O Lu Lu Lu O Lu Lu", "tags": "10100011111111100111100011000101010111110011101110101110000000100111000011211211212212221111122212121121122211221111222221211221111121222221222111111111111111111111", "positions_angstrom": [[6.313, 7.578, 11.471], [4.009, 0.845, 5.72], [10.336, 0.548, 15.652], [4.506, 9.771, 5.835], [3.148, 3.468, 6.188], [2.521, 4.906, 6.784], [3.204, 5.12, 9.75], [8.926, 0.973, 9.625], [6.959, 5.456, 10.007], [9.974, 5.526, 11.262], [8.776, 9.142, 14.304], [0.901, 8.82, 14.566], [1.831, 5.867, 10.136], [5.804, 0.452, 11.956], [9.738, 6.143, 15.685], [4.399, 2.02, 8.08], [7.486, 9.611, 6.027], [4.145, 2.25, 9.71], [9.958, 4.593, 16.228], [3.588, 0.837, 10.349], [10.117, 2.61, 13.361], [7.993, 0.663, 5.885], [10.472, 0.589, 6.27], [8.596, 8.468, 5.612], [9.687, 1.404, 12.41], [3.99, 9.065, 11.816], [9.773, 7.464, 6.168], [3.448, 8.718, 5.124], [9.188, 4.302, 8.298], [4.621, 10.237, 10.964], [3.411, 1.947, 6.783], [6.097, 3.841, 13.814], [0.634, 7.739, 5.279], [3.995, 2.727, 15.62], [2.069, 1.305, 7.441], [10.444, 0.061, 12.953], [1.408, 7.218, 12.289], [10.194, 9.946, 14.44], [0.634, 6.556, 10.988], [7.65, 1.844, 10.208], [2.666, 6.396, 6.076], [0.243, 10.16, 8.666], [8.068, 0.987, 12.471], [3.156, 3.514, 10.047], [8.182, 6.657, 15.54], [9.349, 5.873, 6.096], [5.673, 9.831, 9.756], [1.284, 7.329, 13.879], [0.025, 7.908, 10.266], [8.902, 1.745, 8.164], [5.447, 2.555, 10.584], [9.834, 4.478, 6.809], [4.398, 5.938, 10.56], [6.645, 1.859, 11.534], [10.008, 1.539, 10.768], [1.863, 9.152, 6.964], [10.144, 7.732, 7.745], [6.03, 9.548, 5.254], [9.42, 3.087, 6.004], [0.948, 4.583, 6.958], [9.185, 1.55, 6.564], [3.348, 5.159, 8.141], [5.906, 6.607, 10.19], [7.209, 9.273, 7.59], [2.166, 7.961, 5.85], [8.732, 9.786, 9.753], [9.973, 8.782, 9.059], [5.6, 5.402, 13.872], [1.078, 0.036, 7.326], [4.611, 9.432, 7.433], [5.838, 8.989, 8.388], [5.655, 7.423, 8.776], [0.444, 3.916, 20.19], [3.009, 6.691, 17.796], [1.679, 4.205, 23.824], [5.831, 0.71, 20.22], [5.69, 5.798, 18.26], [4.118, 0.696, 23.873], [7.301, 8.808, 15.851], [8.371, 0.596, 19.688], [1.714, 2.458, 21.867], [8.415, 2.504, 17.846], [1.678, 0.705, 23.82], [6.931, 7.7, 23.824], [0.578, 0.705, 20.065], [5.556, 4.199, 22.35], [0.307, 4.202, 22.348], [8.224, 5.948, 23.448], [7.14, 3.776, 15.09], [7.293, 2.334, 19.786], [8.433, 9.03, 17.821], [2.056, 6.184, 19.749], [3.02, 4.435, 19.799], [4.121, 4.198, 23.874], [5.555, 0.697, 22.351], [9.368, 0.701, 23.876], [3.298, 9.442, 17.886], [1.716, 9.45, 21.866], [0.522, 2.497, 17.954], [9.371, 4.2, 23.874], [10.46, 7.298, 16.592], [0.492, 5.854, 18.581], [9.687, 2.453, 22.058], [2.747, 7.218, 14.581], [5.845, 7.657, 20.11], [8.222, 9.448, 23.449], [9.692, 9.453, 22.06], [4.439, 2.448, 22.06], [7.224, 9.415, 19.725], [8.318, 4.117, 19.931], [6.966, 5.95, 21.865], [9.69, 5.95, 22.055], [8.344, 7.672, 20.05], [4.554, 4.04, 18.593], [5.808, 9.582, 18.293], [9.77, 4.175, 18.456], [8.221, 2.45, 23.451], [4.44, 9.447, 22.058], [6.967, 9.444, 21.867], [6.93, 4.202, 23.821], [1.68, 7.699, 23.818], [4.473, 0.703, 18.454], [1.716, 5.947, 21.862], [9.778, 7.588, 18.583], [0.592, 7.785, 20.228], [4.441, 5.948, 22.058], [0.304, 0.704, 22.35], [8.473, 5.912, 18.167], [3.109, 0.628, 19.944], [5.807, 4.16, 20.227], [1.943, 9.491, 19.753], [1.775, 2.413, 19.687], [9.372, 7.698, 23.87], [5.866, 2.392, 18.344], [0.307, 7.699, 22.346], [5.559, 7.697, 22.351], [2.971, 5.947, 23.446], [2.97, 2.449, 23.449], [4.12, 7.697, 23.874], [7.179, 5.898, 19.761], [2.972, 9.446, 23.448], [6.964, 2.448, 21.868], [6.927, 0.699, 23.821], [4.678, 7.798, 18.384], [6.779, 2.103, 16.376], [8.6, 4.242, 10.249], [5.676, 7.681, 16.502], [0.673, 9.256, 18.123], [4.633, 7.401, 13.062], [2.432, 2.812, 15.362], [4.877, 2.814, 14.21], [3.201, 7.859, 20.009], [4.599, 1.368, 16.346], [7.325, 0.219, 15.97], [6.832, 3.23, 12.486], [6.193, 8.617, 14.059], [3.288, 2.45, 18.313], [4.678, 4.018, 16.483], [1.993, 8.172, 16.59], [7.358, 9.319, 12.514], [6.307, 5.668, 16.052], [0.144, 6.253, 14.315], [0.391, 2.745, 15.352], [9.789, 0.592, 18.028]]}, "structure_after_r2SCAN": {"cell_angstrom": [10.5, 10.5, 29.0], "elements": "O O O Si O Si Si Si O O O O O O Si O Si Si O O O O O O Si O Si O O Si Si Si O Si O O O Si Si O O O O O O O O Si O O O Si O Si O O O O O O Si O Si O Si O Si O Si O Si O O O O O O O Hf O O O O O O Hf Hf Hf O Hf O Hf O O Hf O O O O O O O O O O Hf O O Hf O O O O Hf O Hf Hf O O O O Hf O Hf O O Hf O O O Hf Hf O O Hf Hf Hf Hf O Hf Hf O O Hf Lu Dy O O Dy O O O O O O O O O Lu Lu Lu O Lu Lu", "tags": "10100011111111100111100011000101010111110011101110101110000000100111000011211211212212221111122212121121122211221111222221211221111121222221222111111111111111111111", "positions_angstrom": [[6.234, 7.339, 11.394], [4.009, 0.845, 5.72], [10.247, 0.14, 15.336], [4.506, 9.771, 5.835], [3.148, 3.468, 6.188], [2.521, 4.906, 6.784], [3.067, 5.019, 9.71], [8.809, 0.885, 9.553], [6.709, 5.227, 9.824], [9.731, 5.5, 11.111], [8.617, 8.846, 13.972], [0.717, 8.446, 14.233], [1.602, 5.65, 9.908], [5.63, 0.364, 11.945], [9.59, 5.742, 15.323], [4.399, 2.02, 8.08], [7.486, 9.611, 6.027], [4.042, 2.166, 9.69], [9.776, 4.213, 15.903], [3.482, 0.716, 10.254], [9.963, 2.368, 13.28], [7.993, 0.663, 5.885], [10.472, 0.589, 6.27], [8.596, 8.468, 5.612], [9.54, 1.22, 12.283], [3.916, 8.891, 11.701], [9.773, 7.464, 6.168], [3.448, 8.718, 5.124], [9.188, 4.302, 8.298], [4.5, 10.134, 10.924], [3.411, 1.947, 6.783], [6.068, 3.632, 13.591], [0.634, 7.739, 5.279], [3.906, 2.324, 15.202], [2.069, 1.305, 7.441], [10.302, -0.179, 12.66], [1.415, 6.896, 12.054], [10.056, 9.604, 14.093], [0.484, 6.402, 10.797], [7.426, 1.595, 10.047], [2.666, 6.396, 6.076], [0.243, 10.16, 8.666], [7.929, 0.799, 12.33], [3.03, 3.416, 10.0], [8.064, 6.348, 15.145], [9.349, 5.873, 6.096], [5.669, 9.776, 9.787], [1.182, 6.96, 13.616], [0.001, 7.866, 10.231], [8.902, 1.745, 8.164], [5.301, 2.474, 10.611], [9.834, 4.478, 6.809], [4.221, 5.889, 10.534], [6.532, 1.702, 11.435], [9.833, 1.529, 10.68], [1.863, 9.152, 6.964], [10.144, 7.732, 7.745], [6.03, 9.548, 5.254], [9.42, 3.087, 6.004], [0.948, 4.583, 6.958], [9.185, 1.55, 6.564], [3.348, 5.159, 8.141], [5.769, 6.456, 10.092], [7.209, 9.273, 7.59], [2.166, 7.961, 5.85], [8.697, 9.699, 9.689], [9.976, 8.769, 9.04], [5.548, 5.164, 13.697], [1.078, 0.036, 7.326], [4.611, 9.432, 7.433], [5.838, 8.989, 8.388], [5.655, 7.423, 8.776], [0.134, 3.361, 19.807], [2.68, 6.27, 17.436], [1.393, 3.693, 23.442], [5.547, 0.221, 19.844], [5.328, 5.346, 17.968], [3.832, 0.184, 23.492], [7.169, 8.401, 15.542], [8.068, 0.1, 19.278], [1.428, 1.946, 21.486], [8.141, 2.088, 17.518], [1.392, 0.193, 23.439], [6.644, 7.187, 23.443], [0.309, 0.218, 19.728], [5.269, 3.687, 21.969], [0.021, 3.69, 21.967], [7.938, 5.436, 23.067], [7.066, 3.444, 14.885], [7.018, 1.853, 19.423], [8.152, 8.477, 17.52], [1.793, 5.726, 19.358], [2.706, 3.955, 19.373], [3.834, 3.686, 23.493], [5.269, 0.185, 21.97], [9.082, 0.189, 23.495], [3.038, 9.014, 17.524], [1.43, 8.938, 21.485], [0.244, 2.026, 17.532], [9.085, 3.688, 23.492], [10.271, 6.856, 16.294], [0.142, 5.363, 18.298], [9.401, 1.941, 21.677], [2.616, 6.894, 14.366], [5.566, 7.193, 19.739], [7.936, 8.936, 23.068], [9.406, 8.941, 21.679], [4.152, 1.936, 21.679], [6.95, 8.911, 19.366], [8.033, 3.662, 19.59], [6.679, 5.438, 21.483], [9.404, 5.438, 21.673], [8.072, 7.125, 19.698], [4.269, 3.531, 18.216], [5.543, 9.107, 17.924], [9.472, 3.681, 18.102], [7.934, 1.938, 23.07], [4.154, 8.935, 21.677], [6.68, 8.932, 21.486], [6.644, 3.69, 23.439], [1.394, 7.186, 23.436], [4.22, 0.232, 18.091], [1.43, 5.434, 21.48], [9.525, 7.107, 18.252], [0.332, 7.314, 19.859], [4.154, 5.436, 21.676], [0.018, 0.191, 21.969], [8.057, 5.388, 17.701], [2.85, 0.159, 19.577], [5.517, 3.632, 19.849], [1.655, 9.045, 19.398], [1.473, 1.898, 19.291], [9.086, 7.186, 23.489], [5.612, 1.896, 17.963], [0.021, 7.187, 21.964], [5.272, 7.185, 21.97], [2.685, 5.435, 23.065], [2.684, 1.937, 23.068], [3.834, 7.185, 23.493], [6.878, 5.402, 19.403], [2.686, 8.934, 23.067], [6.678, 1.936, 21.486], [6.641, 0.186, 23.439], [4.411, 7.331, 18.019], [6.593, 1.661, 16.002], [8.415, 4.109, 10.179], [5.566, 7.232, 16.185], [0.357, 8.81, 17.79], [4.517, 7.153, 12.941], [2.356, 2.422, 14.907], [4.883, 2.51, 13.861], [2.937, 7.398, 19.642], [4.466, 0.928, 15.898], [7.506, -0.167, 15.95], [6.901, 3.115, 12.277], [6.001, 8.51, 13.865], [3.013, 1.942, 17.905], [4.518, 3.572, 16.149], [1.736, 7.814, 16.276], [7.163, 9.138, 12.262], [6.332, 5.251, 15.958], [0.049, 5.864, 13.996], [0.332, 2.358, 15.203], [9.342, 0.071, 17.482]]}, "notes_on_the_results": {"known_limit": "Where our DFT code holds a lanthanide's 4f shell in the core, it uses pslibrary's PAW files with an added f projector. That projector was set by agreement with VASP, so a repeat in VASP isn't wholly independent. "}, "run_times": ["melt and quench of 2 cells with the learned potential PET-MAD, 64 runs (164 atoms): 2,667 to 5,602 s each on 4 vCPUs (AMD EPYC, Intel Xeon).", "r²SCAN relaxation in our DFT code, 127 runs (164 atoms): 112 to 2,844 s each on 16 vCPUs (AMD EPYC, Intel Xeon).", "HSE06 single point in our DFT code, 4 runs (164 atoms): 563 to 2,771 s each on 16 vCPUs (AMD EPYC, Intel Xeon)."]}